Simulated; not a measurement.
{"formula": "NbBS", "space_group": "P-3m1", "property": "plasma frequency and Fermi velocity", "method": {"name": "r²SCAN+rVV10", "program": "The DFT code and BoltzTraP2 26.3.1", "known_error": "In our tests on 28 metals, its plasma frequencies missed the measured ones by 13% in the median and were mostly too high, most of all in the magnets Fe and FeSn, at 1.7 and 2.6 times the measured."}, "notes": ["BoltzTraP2 interpolated the bands from 1733 irreducible k-points. The sums over the Fermi surface are at 300 K, without spin–orbit coupling. The plasma frequency is Drude's, unscreened. All electrons are taken to have one mean free path λ, which isn't calculated. Correlations that make electrons heavier are left out."], "caution": "The crystal's structure or ground state is in some doubt; see the notes after the results.", "values": {"plasma_frequency_eV": 2.79, "rms_fermi_velocity_1e5_m_per_s": 4.48, "resistivity_times_mean_free_path_1e-16_ohm_m2": 34.0, "lowest_plasma_frequency_eV": 0.67, "highest_plasma_frequency_eV": 3.39, "resistivity_times_mean_free_path_along_best_axis_1e-16_ohm_m2": 23.1, "resistivity_times_mean_free_path_along_worst_axis_1e-16_ohm_m2": 576}, "structure": {"cell": {"a": 3.202, "c": 9.526}, "sites": [["Nb", "2c", 0, 0, 0.1665], ["B", "2d", "1/3", "2/3", 0.0007], ["S", "2d", "1/3", "2/3", 0.6621]], "relaxed_in": "r²SCAN+rVV10", "starting_structure": "a calculated one from the Alexandria database"}, "ground_state": {"method": "r²SCAN+rVV10", "program": "dft", "energy_above_hull_meV_per_atom": 18, "magnetic_order": "none"}, "notes_on_the_results": {"notes": ["The plasma frequency is 3.39 eV in the ab plane and 0.67 along c, with a root mean square of 2.79. On their own k-mesh, these sums have 0.21 states per eV and atom at the Fermi level.", "The resistivity times λ is 23.1 × 10⁻¹⁶ Ω m² in the ab plane and 576 along c, with a harmonic mean of 34.0.", "The remaining notes are on the crystal's structure and ground state.", "The crystal's relaxation began in space group C2/m with 6 atoms in the primitive cell, and ended within 0.03 Å of the higher symmetry of space group P-3m1.", "The crystal lies 18 meV per atom above another structure of this formula, one from our own calculations in space group R3m."]}, "run_times": {"this_property": ["r²SCAN+rVV10 single point with band energies, 5 runs (6 atoms, 540 k-points): from 6 s (bands at 320 k-points) to 11 s (bands at 1,733 k-points) on 16 vCPUs (AMD EPYC), summing to 43 s.", "BoltzTraP2, band interpolation and Boltzmann transport, 3 runs (6 atoms, 2 bands): from 4 s (257 irreducible k-points) to 12 s (1,733 irreducible k-points) on 4 vCPUs (AMD EPYC), summing to 21 s.", "Together these used 13 vCPU-minutes."]}}